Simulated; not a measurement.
{"formula": "Rh2Au3Zn4", "space_group": "P-3m1", "property": "Mössbauer parameters", "of": {"nucleus": "197Au"}, "method": {"name": "r²SCAN", "program": "dft", "known_error": "Those of linear gold(I) were 11 to 38% too small, and those of square-planar gold(III) up to 1.9 mm/s off, most of all where the measured one is near zero."}, "notes": ["Spin–orbit coupling is left out, which can move the gradients at and beside Au. In our tests it moved some heavy elements' by next to nothing, and Bi's in Bi₂Se₃ by over half."], "caution": "Some of these results are doubtful; see the notes after them.", "structure": {"cell": {"a": 4.304, "c": 8.268}, "sites": [["Rh", "2d", "1/3", "2/3", 0.2064], ["Au", "1a", 0, 0, 0], ["Au", "2d", "1/3", "2/3", 0.5783], ["Zn", "2c", 0, 0, 0.3233], ["Zn", "2d", "1/3", "2/3", 0.891]], "relaxed_in": "r²SCAN", "starting_structure": "a calculated one from the Alexandria database"}, "values": {"sites": {"Au1": {"isomer_shift_mm_per_s": null, "quadrupole_splitting_mm_per_s": 0.4, "Vzz_1e21_V_per_m2": 3.8, "asymmetry": 0, "Vzz_axis": "along c (towards a neighbouring Zn)"}, "Au2": {"isomer_shift_mm_per_s": null, "quadrupole_splitting_mm_per_s": -0.18, "Vzz_1e21_V_per_m2": -1.66, "asymmetry": 0, "Vzz_axis": "along c (towards a neighbouring Zn)"}}}, "ground_state": {"method": "r²SCAN", "program": "dft", "energy_above_hull_meV_per_atom": 59, "magnetic_order": "none"}, "notes_on_the_results": {"notes": ["The parameters are for atoms at rest. Velocities are for the γ ray of 77.3 keV. The splitting has the sign of eQVzz, for the ground level's tabulated quadrupole moment Q of +547 mb (Stone, IAEA, INDC(NDS)-0833, 2021). A site's number counts its element's sites in the structure's order.", "At Au1 the isomer shift comes out as +1.30 mm/s.", "At Au2 the isomer shift comes out as +0.94 mm/s.", "At Au2, a coarser mesh of k-points changes the quadrupole splitting by 0.01 mm/s.", "By Löwdin's projections in the DFT code, Au1's d orbitals hold 9.75 electrons, and dxy + dx²−y² − (dxz + dyz)/2 − dz² is 0.00, with z along the axis of Vzz; Au2's d orbitals hold 9.76 electrons, and dxy + dx²−y² − (dxz + dyz)/2 − dz² is 0.00, with z along the axis of Vzz. These counts move charge from anions to cations, so they compare only between sites with like neighbours, and to about 0.03 electron. A positive imbalance makes Vzz more positive, but uneven p orbitals, which aren't counted, often outweigh it.", "The isomer shift is against a source in Pt, from the density at the nucleus by a straight line that is fitted to the measured shifts of 12 sites. It misses those by nearly a fifth of their range, so the shift isn't given as a value."]}, "run_times": {"this_property": ["r²SCAN single point with electric field gradients (9 atoms, 3,630 k-points): 76 s on 4 vCPUs (Intel Xeon).", "r²SCAN single point with electric field gradients on a coarser k-mesh as a check (9 atoms, 1,800 k-points): 31 s on 4 vCPUs (Intel Xeon).", "r²SCAN single point (9 atoms, 882 k-points): 17 s on 4 vCPUs (AMD EPYC).", "Together these used 8.3 vCPU-minutes."]}}